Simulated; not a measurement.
{"formula": "KIn2WF8", "space_group": "C2/m", "property": "magnetic ground state among collinear orders", "method": {"name": "r²SCAN+U (U = 3 eV on W)", "program": "dft", "known_error": "On oxides and halides with a U in our tests, it told rightly whether a magnet has a net moment or is an antiferromagnet in 158 of 184, missed measured ordered moments by 0.3 μB on average, and gave an order to 10 of 11 that really have none. Its competing phases and elements may have used any of our builds. Put on one zero, their energies agreed within 0.13 meV per atom in nine of ten, but about one magnetic run in fifty ended in another state."}, "notes": ["The moments are spins alone, and a site's is that within a sphere whose radius is about 0.4 of its atom's shortest bond. That holds only a third to three quarters of a 4d or 5d ion's spin.", "A label such as F3 counts that element's sites, in the structure's order.", "The values with spin–orbit coupling rest on a further run, with no atom moved and the spins started along c. All the others leave it out.", "The gap in r²SCAN+U may be too narrow, but a U on Mo or W can also open a gap in a crystal that is really a metal.", "The magnetic orders were compared without spin–orbit coupling, which is strong on W, and can change which is lowest."], "caution": "Some of these results are doubtful; see the notes after them.", "structure": {"cell": {"a": 7.874, "b": 7.783, "c": 6.857, "beta": 97.63}, "sites": [["K", "2a", 0, 0, 0], ["In", "4i", 0.4874, 0, 0.7317], ["W", "2c", 0, 0, 0.5], ["F", "4g", 0, 0.3397, 0], ["F", "4i", 0.2034, 0, 0.721], ["F", "8j", 0.1065, 0.1747, 0.3531]], "relaxed_in": "r²SCAN+U (U = 3 eV on W)", "starting_structure": "a calculated one from the Alexandria database"}, "values": {"magnetic_order": "antiferromagnetic", "kind_of_order_is_decided_in_this_method": false, "net_moment_μB_per_formula_unit": 0.0, "site_moments_μB": {"In": [0.08, -0.08], "W": [0.92, -0.92], "F3": [0.03, -0.03], "F2": [0.03, -0.03]}, "with_spin_orbit": {"sizes_of_spin_moments_μB": {"W": 0.9}}, "without_it_on_the_same_k_points": {"sizes_of_spin_moments_μB": {"W": 0.92}}, "list_of_orders": [{"order": "the ground state's order (spins opposed in all of the W–W pairs at 5.54 Å and all at 6.85 Å)", "energy_meV_per_magnetic_atom": -48}, {"order": "spins opposed in none of the W–W pairs at 5.54 Å and all at 6.85 Å", "energy_meV_per_magnetic_atom": -41}, {"order": "spins opposed in all of the W–W pairs at 5.54 Å and none at 6.85 Å", "energy_meV_per_magnetic_atom": -2.8}, {"order": "spins opposed in half of the W–W pairs at 5.54 Å and all at 6.85 Å", "energy_meV_per_magnetic_atom": 0.0}, {"order": "parallel spins", "energy_meV_per_magnetic_atom": 0}]}, "ground_state": {"method": "r²SCAN+U", "program": "dft", "energy_above_hull_meV_per_atom": 175}, "notes_on_the_results": {"notes": ["A second start reached a lower form with another magnetic state, so the kind of order isn't decided.", "By their coarse meshes of k-points, the list's energies can be several meV off.", "The crystal's relaxation began in space group P-1 with 12 atoms in the primitive cell, and ended within 0.03 Å of the higher symmetry of space group C2/m.", "Started from a learned potential's guess instead, DFT relaxes the crystal into another form, with space group P-1 and 20.39 Å³ per atom, which is 5 meV per atom lower, and which the energy above the hull doesn't count. That form is ferromagnetic, with moments of up to 0.44 μB within atomic spheres.", "The lowest calculated mixture of competing phases rests on the fitted energy of W, with which that metal's compounds are usually off by 0.1 eV for each of its atoms, and seldom by over 0.3. Alloys and other metal-rich compounds of W are left out in r²SCAN+U, and one of them might lower the mixture.", "Spins are opposed in all of the W–W pairs at 5.54 Å and in all at 6.86 Å.", "This is the lowest state found from 11 collinear starts. The list's distances and energies, per W, are from rougher runs with fewer k-points, on the structure relaxed from parallel spins. With the two compared states relaxed and with the full k-points, this state lies 49 meV per W below parallel spins. The list leaves out further states, from +0.1 up. In the list, the states at −2.8 and 0 are metals.", "The electrons with a U may settle in several states, and this is the lowest that a search found in this cell."]}}